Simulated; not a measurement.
{"formula": "Ba6RhPd3", "space_group": "P2_1/c", "property": "electric field gradients and quadrupole couplings", "method": {"name": "r²SCAN", "program": "our DFT code", "known_error": "In our tests on 74 crystals, 83 quadrupole couplings of various elements lay typically 10% from the measured ones, and within 25% four times in five, though small ones can be far off."}, "notes": ["The gradients are for atoms at rest. Vzz is the tensor's principal value of largest size. A coupling is the size of eQVzz/h, for the isotope's tabulated quadrupole moment Q (Stone, IAEA, INDC(NDS)-0833, 2021). A site's number counts its element's sites in the structure's order."], "caution": "Some of these results are doubtful; see the notes after them.", "values": {"sites": {"Ba1": {"Vzz_1e21_V_per_m2": 6.38, "asymmetry": 0.64, "Vzz_axis": "at 63° to its shortest bond (to Rh)", "isotope": "137Ba", "quadrupole_coupling_size_MHz": 36.4, "highest_NQR_line_MHz": 19.4}, "Ba2": {"Vzz_1e21_V_per_m2": -5.03, "asymmetry": 0.88, "Vzz_axis": "towards a neighbouring Rh", "isotope": "137Ba", "quadrupole_coupling_size_MHz": 28.7, "highest_NQR_line_MHz": 16.1}, "Ba3": {"Vzz_1e21_V_per_m2": -4.93, "asymmetry": 0.72, "Vzz_axis": "towards a neighbouring Pd", "isotope": "137Ba", "quadrupole_coupling_size_MHz": 28.2, "highest_NQR_line_MHz": 15.2}, "Rh": {"Vzz_1e21_V_per_m2": -1.96, "asymmetry": 0.66}, "Pd1": {"Vzz_1e21_V_per_m2": -2.94, "asymmetry": 0.43, "isotope": "105Pd", "quadrupole_coupling_size_MHz": 46.9, "highest_NQR_line_MHz": 13.6}, "Pd2": {"Vzz_1e21_V_per_m2": 4.26, "asymmetry": 0.85, "isotope": "105Pd", "quadrupole_coupling_size_MHz": 68.0, "highest_NQR_line_MHz": 18.4}}}, "structure": {"cell": {"a": 7.752, "b": 8.383, "c": 13.672, "beta": 123.72}, "sites": [["Ba", "4e", 0.0932, 0.0666, 0.2446], ["Ba", "4e", 0.2453, 0.6857, 0.0758], ["Ba", "4e", 0.3878, 0.1746, 0.0687], ["Rh", "2a", 0, 0, 0], ["Pd", "2d", 0.5, 0, 0.5], ["Pd", "4e", 0.2919, 0.0989, 0.7546]], "relaxed_in": "r²SCAN", "starting_structure": "a calculated one from the Alexandria database"}, "ground_state": {"method": "r²SCAN", "program": "our DFT code", "energy_above_hull_meV_per_atom": 52, "magnetic_order": "none"}, "notes_on_the_results": {"notes": ["The gradient at Pd1 and Pd2 is what is left of large parts that cancel. In our repeats of gradients over 0.3 × 10²¹ V/m² that passed our other checks, our DFT code's and VASP's sizes differed by over a quarter at 3 of 36 sites of Pd and 12 of 55 of Pt.", "At Rh, Pd1 and Pd2, a coarser mesh of k-points may change the gradient by up to a quarter, or by 0.04 × 10²¹ V/m² where it is small.", "Where the asymmetry is near 1, Vzz's sign and axis say little."]}, "run_times": {"this_property": ["Our DFT code, r²SCAN single point with electric field gradients, 2 runs (20 atoms): 34 s (126 k-points) and 69 s (240 k-points) on 16 vCPUs (Intel Xeon)."]}}